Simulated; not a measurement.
{"formula": "ZnSnO3", "space_group": "R-3", "property": "quasiparticle band gap", "method": {"name": "G₀W₀ from r²SCAN with the DFT code's correction for the incomplete basis and the self-energy's off-diagonal terms, without phonons or spin–orbit coupling, but for the values that name the coupling", "program": "The DFT code, with the basis correction and the off-diagonal terms from", "known_error": "In our tests on 8 compounds of Zn, G₀W₀ from r²SCAN with the basis correction and the self-energy's diagonal alone missed 4 measured band gaps by 0.3 eV on average (by 11% in the median) and by 0.6 at worst, and was too wide in 3 and too narrow in 1. It lay from 0.13 eV below to 1.20 eV above the 4 measured optical gaps, which excitons can lower, and differed from them by 18% in the median. Spin–orbit coupling was included in those tests. This record also has the off-diagonal terms, which usually narrow the gaps of Zn's oxides. With them and with spin–orbit coupling, in 3 compounds of Zn, G₀W₀ from r²SCAN missed 3 measured band gaps by 0.2 eV on average (by 9% in the median) and by 0.3 at worst, and was too wide in 2 and too narrow in 1."}, "notes": ["For the gap with spin–orbit coupling, each band edge is moved as the coupling moves it in r²SCAN.", "Excitons absorb light below this gap: by some tens of meV in a covalent semiconductor, by up to several tenths of an eV in an oxide, and by 1 to 4 eV where molecular ions or separate groups, such as NO₂⁻ or VO₄³⁻, hold them.", "Coordinates of k are in the reciprocal axes of the conventional cell.", "The remaining notes are on the crystal's structure and ground state.", "A real form can lie above another if it is made at high pressure or temperature. DFT can also misrank two forms, as r²SCAN puts rutile above anatase, and hcp Co above bcc."], "caution": "The crystal's structure or ground state is in some doubt; see the notes after the results.", "structure": {"cell": {"a": 5.3, "c": 14.058}, "sites": [["Zn", "6c", 0, 0, 0.1351], ["Sn", "6c", 0, 0, 0.3503], ["O", "18f", 0.0074, 0.3061, 0.2519]], "relaxed_in": "r²SCAN", "starting_structure": "a calculated one from the Materials Project"}, "values": {"band_gap_eV": 3.85, "gap_type": "indirect", "valence_top_at": "near k = (0.25, −0.08, 0.33)", "conduction_bottom_at": "Γ", "least_direct_gap_eV": 3.98, "least_direct_gap_at": "Γ", "numerical_error_eV": 0.25, "quasiparticle_weight_at_valence_top": 0.77, "quasiparticle_weight_at_conduction_bottom": 0.84, "gap_between_the_same_states_in_r²SCAN_eV": 2.21, "gap_between_the_same_states_with_bare_exchange_eV": 12.0, "band_gap_with_spin_orbit_eV": 3.85, "least_direct_gap_with_spin_orbit_eV": 3.97}, "measured": ["Measured: band gap 3.7 eV (powder, optical absorption).", "Measured: optical gap 3.7 eV (at an unstated temperature, by optical absorption)."], "ground_state": {"method": "r²SCAN", "program": "dft", "energy_above_hull_meV_per_atom": 55, "band_gap_eV": 2.2, "band_gap_with_spin_orbit_eV": 2.21, "magnetic_order": "none"}, "notes_on_the_results": {"notes": ["On 64 k-points, with the screening and the empty bands cut off at 100 eV, G₀W₀'s gap is an unconverged 3.49 eV between the two states that form the edges with the basis correction, but before the bands mix. Extrapolating the mesh, from 27 and 64 points, changes that by 0.00 eV. The DFT code's own correction for the incomplete basis, taken from two further runs on that finer mesh, one without it and one with it and with the program's own choice of bands and screening cutoff, changes it by +0.45 eV. The self-energy's off-diagonal terms, which let the bands mix, are from one more run on that mesh, and change the gap by −0.09 eV. An edge lies between the mesh's points, where the correction is interpolated. The numerical error is about ±0.25 eV, mostly from the basis. The basis's share of that error isn't measured for this crystal, but is taken as 40% of the correction, and at least 0.25 eV. That of the mixing isn't estimated, and is left out.", "Where r²SCAN mixes Zn's filled 3d levels into the valence top, the off-diagonal terms can undo part of that and raise the top, though no second code has checked by how much.", "The weights Z, the gaps between the same states and any remark on the bands' order are for the states before they mix.", "The compact d levels of Zn converge very slowly with the basis in GW, so where they form a band edge, the gap rests on the DFT code's correction for that basis, and may be off by a few tenths of an eV. Its accuracy isn't established for Zn, where the error may be larger.", "Spin–orbit coupling changes r²SCAN's gap by under 0.02 eV.", "The quasiparticle equation is linearised, but for the off-diagonal terms' effect, which is the difference between its roots with and without them. The weights Z are from the runs without the basis correction.", "The DFT code gives the quasiparticle levels and their correction for the basis, and our own scripts extrapolate them in k-points and interpolate them onto a denser mesh of k-points.", "The remaining notes are on the crystal's structure and ground state.", "Another structure of this formula, one from the Materials Project in space group R3c, lies 23 meV per atom below the crystal."]}, "run_times": {"this_property": ["G₀W₀@r²SCAN quasiparticle energies with their ground state, 2 runs (10 atoms, 303 bands, 100 eV screening cutoff): 13 s (3×3×3 k-mesh) and 31 s (4×4×4 k-mesh) on 4 vCPUs (AMD EPYC).", "r²SCAN single point with band energies, 2 runs (10 atoms, 98 k-points): 5 s (bands at 2 k-points) and 6 s (bands at 13 k-points) on 4 vCPUs (AMD EPYC).", "G₀W₀@r²SCAN quasiparticle energies without the basis correction, with their ground state (10 atoms, 4×4×4 k-mesh, 303 bands, 100 eV screening cutoff): 33 s on 4 vCPUs (Intel Xeon).", "G₀W₀@r²SCAN quasiparticle energies with the basis correction, with their ground state (10 atoms, 4×4×4 k-mesh, 214 bands, 100 eV screening cutoff): 35 s on 4 vCPUs (Intel Xeon).", "G₀W₀@r²SCAN quasiparticle energies with the basis correction and off-diagonal terms, with their ground state (10 atoms, 4×4×4 k-mesh, 214 bands, 100 eV screening cutoff): 48 s on 4 vCPUs (Intel Xeon).", "r²SCAN+SOC single point with band energies (10 atoms, 98 k-points, with a search for the band edges over many further k-points): 10 s on 16 vCPUs (AMD EPYC).", "Together these used 14 vCPU-minutes."]}}